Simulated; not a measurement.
{"formula": "BaCrN3", "space_group": "P2_1/m", "property": "magnetic moments under pressure", "method": {"name": "r²SCAN, from cells of slightly less and more volume with the shape and atoms relaxed, at 0 K", "program": "dft", "known_error": "In our tests of r²SCAN on three strongly magnetic metals, the net moment's fall with pressure was within 12% of the measured one in two of them, but three times too small in YFe₂, and in 29 crystals whose d ln m/d ln V was 1 or more, another meta-GGA found no magnetic order in half, and typically differed by a factor of two in the rest."}, "notes": ["The remaining notes are on the crystal's structure and ground state.", "r²SCAN can give a metal moments that are too large, or that the real one lacks, and can choose the wrong order."], "caution": "The crystal's structure or ground state is in some doubt; see the notes after the results.", "structure": {"cell": {"a": 4.163, "b": 5.745, "c": 6.444, "beta": 103.3}, "sites": [["Ba", "2e", 0.3882, 0.25, 0.7278], ["Cr", "2e", 0.0819, 0.25, 0.1687], ["N", "2a", 0, 0, 0], ["N", "2e", 0.4941, 0.25, 0.3164], ["N", "2e", 0.8114, 0.25, 0.3687]], "relaxed_in": "r²SCAN", "starting_structure": "a calculated one from the Alexandria database"}, "values": {"log_moment_slope_with_log_volume": 1.68, "hydrostatic_bulk_modulus_GPa": 86.2}, "ground_state": {"method": "r²SCAN", "program": "dft", "energy_above_hull_meV_per_atom": 50, "magnetic_order": "ferromagnetic"}, "notes_on_the_results": {"notes": ["With 2% less and more volume (steps of 0.02 in ln V), and the shape and atoms relaxed, in the same magnetic order, the pressure changes by +1.80 and −1.64 GPa, which is a bulk modulus of 86.2 GPa. Each 1% of volume changes a by 0.30%, b by 0.27% and c by 0.47%, and the angles too.", "The integral of the spin density's size, which is 0.44 μB per atom, changes by −3.18% when squeezed and by +3.54% when stretched, so d ln m/d ln V is 1.68. The net moment doesn't change.", "The remaining notes are on the crystal's structure and ground state.", "The ground state's bands, in r²SCAN, touch or overlap only slightly, and that functional can close a real gap."]}, "run_times": {"this_property": ["r²SCAN relaxation in a fixed cell, 7 runs (10 atoms, 576 k-points, spin-polarised): from 35 s (2 steps) to 81 s (5 steps) on 16 vCPUs (Intel Xeon), summing to 6.2 min."]}}